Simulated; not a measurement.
{"formula": "TmPd2Si2", "space_group": "I4/mmm", "property": "shifts of the vibrations at Γ with pressure", "method": {"name": "harmonic modes at Γ, from force constants by perturbation theory in r²SCAN, in cells with 2% less and more volume, with the shape and atoms relaxed", "program": "Our DFT code, with our own scripts for the modes and their slopes", "known_error": "In our only test on a metal, Sb, the slope was nearly twice the measured one, while in 14 insulators without moments, half of 62 measured slopes, all under 10 cm⁻¹ per GPa, were met within 0.4."}, "notes": ["A Grüneisen parameter is −d ln ν/d ln V, and a slope is that times the frequency over the bulk modulus, both at zero pressure and 0 K.", "In our tests, two codes' Grüneisen parameters differed by up to 0.15 for lines above 170 cm⁻¹, and mostly by up to 0.4 for those from 90 to 150, and none under 90 was compared. For a line near 90 cm⁻¹ that pressure softens fast, they were −5.9 and −4.4.", "In our tests on 20 non-magnetic metals in r²SCAN, 1.5 times the k-points along each axis changed the highest line's Grüneisen parameter by 3% or less in 18, and by 10 and 14% in the other two.", "The k-points can move a metal's low modes far: in our tests a denser mesh raised one by half in one metal, and made a large imaginary one real in another.", "Our tests of these vibrations against measurement had no crystal with a partly filled 4f shell in the core.", "The remaining notes are on the crystal's structure and ground state.", "Tm is calculated as trivalent, with its 4f electrons held in the core, so their moment and levels are left out. Its PAW file is pslibrary's, regenerated with an added f projector that was set by agreement with VASP."], "caution": "Some of these results are doubtful; see the notes after them.", "values": {"highest_mode_slope_cm-1_per_GPa": 7.7, "highest_mode_gruneisen_parameter": 2.34, "least_gruneisen_parameter_of_modes_from_50_cm-1": 1.5, "modes": [{"frequency_cm-1": 96, "symmetry": "B1g", "allowed_in": "Raman", "gruneisen_parameter": 1.6, "slope_cm-1_per_GPa": 1.1, "kinetic_energy_and_motion": "Pd 100%"}, {"frequency_cm-1": 103, "symmetry": "Eu", "allowed_in": "infrared", "gruneisen_parameter": 2.6, "slope_cm-1_per_GPa": 1.9, "kinetic_energy_and_motion": "Tm 60%, Pd 38%"}, {"frequency_cm-1": 120, "symmetry": "A2u", "allowed_in": "infrared", "gruneisen_parameter": 2.4, "slope_cm-1_per_GPa": 2.0, "kinetic_energy_and_motion": "Tm 61%, Pd 33%"}, {"frequency_cm-1": 143, "symmetry": "Eg", "allowed_in": "Raman", "gruneisen_parameter": 2.8, "slope_cm-1_per_GPa": 2.8, "kinetic_energy_and_motion": "Pd 87%"}, {"frequency_cm-1": 278, "symmetry": "A2u", "allowed_in": "infrared", "gruneisen_parameter": 1.65, "slope_cm-1_per_GPa": 3.2, "kinetic_energy_and_motion": "Si 81%, Pd 18%; stretches Pd–Si"}, {"frequency_cm-1": 292, "symmetry": "Eu", "allowed_in": "infrared", "gruneisen_parameter": 1.87, "slope_cm-1_per_GPa": 3.8, "kinetic_energy_and_motion": "Si 85%; stretches Pd–Si"}, {"frequency_cm-1": 303, "symmetry": "Eg", "allowed_in": "Raman", "gruneisen_parameter": 1.5, "slope_cm-1_per_GPa": 3.2, "kinetic_energy_and_motion": "Si 87%; stretches Pd–Si"}, {"frequency_cm-1": 473, "symmetry": "A1g", "allowed_in": "Raman", "gruneisen_parameter": 2.34, "slope_cm-1_per_GPa": 7.7, "kinetic_energy_and_motion": "Si 100%; stretches Si–Si and Pd–Si"}], "bulk_modulus_GPa": 143, "percent_change_of_axes_for_1_percent_of_volume": {"a": 0.43, "c": 0.14}}, "structure": {"cell": {"a": 4.098, "c": 9.902}, "sites": [["Tm", "2a", 0, 0, 0], ["Pd", "4d", 0, 0.5, 0.25], ["Si", "4e", 0, 0, 0.3842]], "relaxed_in": "r²SCAN", "starting_structure": "a calculated one from the Materials Project"}, "ground_state": {"method": "r²SCAN", "program": "our DFT code", "energy_above_hull_meV_per_atom": 0, "magnetic_order_without_4f_moments": "none"}, "notes_on_the_results": {"notes": ["If it's really a metal, free electrons largely hide the infrared lines.", "A separate calculation of its harmonic spectrum, by frozen waves, found no imaginary mode at its own wavevectors."]}, "run_times": {"this_property": ["Our DFT code, r²SCAN relaxation in a fixed cell, 7 runs (5 atoms, 1,125 k-points): from 17 s (1 step) to 31 s (3 steps) on 4 vCPUs (Intel Xeon), summing to 2.6 min.", "Our DFT code, r²SCAN DFPT Γ-point phonons with their ground state, 3 runs (5 atoms, 1,125 k-points): 99 s to 2.0 min each on 16 vCPUs (Intel Xeon), summing to 5.6 min.", "Together these used 99 vCPU-minutes."]}}